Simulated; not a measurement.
{"formula": "Ba2AlSi", "space_group": "P2_1/m", "property": "plasma frequency and Fermi velocity", "method": {"name": "r²SCAN", "program": "The DFT code and BoltzTraP2 26.3.1", "known_error": "In our tests on 28 metals, its plasma frequencies missed the measured ones by 13% in the median and were mostly too high, most of all in the magnets Fe and FeSn, at 1.7 and 2.6 times the measured."}, "notes": ["BoltzTraP2 interpolated the bands from 544 irreducible k-points. The sums over the Fermi surface are at 300 K, without spin–orbit coupling. The plasma frequency is Drude's, unscreened. All electrons are taken to have one mean free path λ, which isn't calculated. Correlations that make electrons heavier are left out.", "These are the figures of the magnetic order that is given, and can change much with that order."], "caution": "The crystal's structure or ground state is in some doubt; see the notes after the results.", "values": {"plasma_frequency_eV": 1.58, "rms_fermi_velocity_1e5_m_per_s": 2.9, "resistivity_times_mean_free_path_1e-16_ohm_m2": 65.3, "lowest_plasma_frequency_eV": 0.75, "highest_plasma_frequency_eV": 2.11, "resistivity_times_mean_free_path_along_best_axis_1e-16_ohm_m2": 40.1, "resistivity_times_mean_free_path_along_worst_axis_1e-16_ohm_m2": 176, "spin_polarisation_of_current_percent": 36}, "structure": {"cell": {"a": 6.832, "b": 4.331, "c": 9.901, "beta": 107.88}, "sites": [["Ba", "2e", 0.2051, 0.25, 0.4272], ["Ba", "2e", 0.7171, 0.25, 0.9313], ["Al", "2e", 0.6688, 0.25, 0.2748], ["Si", "2e", 0.1622, 0.25, 0.7825]], "relaxed_in": "r²SCAN", "starting_structure": "a calculated one from the Alexandria database"}, "ground_state": {"method": "r²SCAN", "program": "dft", "energy_above_hull_meV_per_atom": 39, "magnetic_order": "ferromagnetic", "kind_of_order_is_decided_in_this_method": false}, "notes_on_the_results": {"notes": ["The plasma frequency is 2.11 eV along b, 1.58 along [101] and 0.75 at 21° from [10−1], with a root mean square of 1.58.", "The resistivity times λ is 40.1 × 10⁻¹⁶ Ω m² along b, 65.0 at 3° from [101] and 176 at 19° from [10−1], with a harmonic mean of 65.3.", "The mean plasma frequency is 1.30 eV for the majority spin and 0.89 eV for the minority spin, which add in squares. In these sums the two spins have 0.12 and 0.27 states per eV and atom, with root-mean-square velocities of 4.28 and 1.97 × 10⁵ m/s. With one relaxation time, the current's spin polarisation is 36%, in favour of the majority spin.", "The remaining notes are on the crystal's structure and ground state.", "The magnetic order is undecided, since a rougher run with opposed spins, which are slight within the atomic spheres, ended near or below parallel spins and wasn't followed up. DFT often gives a metal weak moments that the real one lacks, so this one's may not be real."]}, "run_times": {"this_property": ["r²SCAN single point with band energies, 5 runs (8 atoms, 324 k-points, spin-polarised): from 24 s (bands at 80 k-points) to 45 s (bands at 320 k-points) on 16 vCPUs (Intel Xeon), summing to 2.9 min.", "BoltzTraP2, band interpolation and Boltzmann transport, 3 runs (8 atoms, 11 bands): from 2 s (80 irreducible k-points) to 4 s (544 irreducible k-points) on 4 vCPUs (AMD EPYC), summing to 9 s.", "Together these used 48 vCPU-minutes."]}}